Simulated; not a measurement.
{"formula": "MgSnAs2", "space_group": "I-42d", "property": "point defect", "of": {"defect": "As vacancy"}, "method": {"name": "r²SCAN+rVV10 supercell at one k-point, searched from several starting structures in PBEsol, corrected for its size, and set against HSE06's band edges", "program": "VASP 6.6.1, with our DFT code for the band edges and the permittivity, and pydefect 0.10.1 for the correction", "known_error": "Seven anion vacancies' levels were 0.6 eV from measured ones on average; formation energies were 0.5 eV off for Schottky and Frenkel pairs, nearly all in halides, and a like calculation of neutral oxygen vacancies was 0.8 eV off."}, "notes": ["Charges from +3 to −3 were calculated, in a supercell of 48 atoms whose images lie 11.3 Å apart. There, at one mean-value k-point, away from Γ, VASP relaxed 19 defect structures with PBEsol, and then, with r²SCAN+rVV10, the best at each charge that the defect held. A relaxation stops, often at its first step in the second functional, once it is predicted to gain under 4 meV more in the first or 8 meV in the second, and that gain is counted. One that runs out of steps may have up to 50 meV left. The size correction (after Kumagai and Oba) uses a static permittivity of 11.7 to 12.5 by axis."], "caution": "Some of these results are doubtful; see the notes after them.", "structure": {"cell": {"a": 6.072, "c": 11.871}, "sites": [["Mg", "4a", 0, 0, 0], ["Sn", "4b", 0, 0, 0.5], ["As", "8d", 0.2499, 0.25, 0.125]], "relaxed_in": "r²SCAN+rVV10", "starting_structure": "a calculated one from the Materials Project"}, "values": {"host_band_gap_eV": 1.3, "stable_charges": [1, 0, -1], "transition_levels": [{"charges": "+1/0", "above_valence_band_eV": 0.5, "below_conduction_band_eV": 0.8}, {"charges": "0/-1", "above_valence_band_eV": 0.77, "below_conduction_band_eV": 0.52}], "formation_energy_with_fermi_level_at_valence_band_top_eV": {"+3": 1.99, "+2": 1.78, "+1": 1.41, "0": 1.91, "-1": 2.68, "-2": 4.65}, "formation_energy_with_fermi_level_in_mid_gap_eV": 1.91, "growth_for_these_energies": {"favours_the_defect": "most", "chemical_potentials_from_elements_at_0_K_eV": {"As": -0.23}, "in_equilibrium_with": ["elemental Sn", "solid Mg₃As₂ from the Materials Project"]}, "opposite_growth": {"chemical_potentials_from_elements_at_0_K_eV": {"As": -0.03}, "in_equilibrium_with": ["solid MgAs₄ from the Materials Project", "solid SnAs (structure by analogy)"], "adds_to_formation_energy_eV": 0.2}, "unpaired_electrons": {"+1": 0, "0": 1, "-1": 0}, "capture_of_a_carrier": {"charge_before": -1, "captures": "hole", "zero_phonon_line_eV": 0.77, "relaxation_energy_eV": 0.22, "mean_phonon_energy_meV": 14, "huang_rhys_factor": 15.9, "classical_barrier_to_nonradiative_capture_eV": 0.34, "emission_peak_if_radiative_eV": 0.55, "emission_width_at_300_K_eV": 0.26}}, "ground_state": {"method": "r²SCAN+rVV10", "program": "our DFT code", "energy_above_hull_meV_per_atom": 0, "magnetic_order": "none"}, "notes_on_the_results": {"notes": ["Aligned by the mean electrostatic potential, HSE06's valence-band top lies 0.18 eV below r²SCAN+rVV10's, and its conduction-band bottom 0.12 eV above r²SCAN+rVV10's, whose gap is 1.00 eV with the supercell's settings. These values leave out spin–orbit coupling, which narrows the ground state's gap by 0.07 eV. Unless it is said below, a deep level stays put while those edges move, so its depth changes by that edge's shift.", "At a charge of +1, its 2 nearest Mg (at first 2.61 Å away) move about 0.3 Å outwards, and its 2 nearest Sn (at first 2.61 Å away) move about 0.3 Å inwards. At a charge of 0, with one unpaired electron and 64% of the atoms' spin on two Sn and two As, its 2 nearest Mg (at first 2.61 Å away) move about 0.15 Å outwards, and its 2 nearest Sn (at first 2.61 Å away) move about 0.35 Å inwards. At a charge of −1, its 2 nearest Mg (at first 2.61 Å away) move by up to 0.3 Å inwards, and its 2 nearest Sn (at first 2.61 Å away) move about 0.35 Å inwards.", "At a charge of +3 it or the atoms near it can rearrange, but the best such structure that was found misses being stable by 0.58 eV where it comes nearest: its 2 nearest Mg (at first 2.61 Å away) move about 0.45 Å outwards, and its 2 nearest Sn (at first 2.61 Å away) move about 0.55 Å outwards.", "At a charge of −1 the defect can capture a hole from the valence-band top, which frees 0.77 eV. The atoms then move, by 6.1 amu^½ Å in mass-weighted distance, and give 0.22 eV to phonons, so the emission peaks at 0.55 eV. Of that relaxation, 0.03 eV is the correction for the cell's size, mostly for the ions' polarisation beyond it. The motion and its forces are only those within the cell. By the forces that set off that motion, the phonons' mean energy is 14 meV, and so the Huang–Rhys factor is 16. That makes the band 0.13 eV wide at half its height in the cold, and 0.26 eV at 300 K. The two states' parabolas cross 0.34 eV up, which is the classical barrier to capture without light. Any error in HSE06's gap passes into these energies. Stiff modes rule the phonons' mean energy, so the Huang–Rhys factor is a lower bound. In our tests in GaN, this method's emission peaks were 0.15 to 0.9 eV too low.", "These further numbers aren't settled. At a charge of 0 the search for a trapped electron found one that is bound by 0.65 eV, but only 22% of it lies on its leading atom. The distortion that traps the electron costs 0.03 eV, so that its light would peak at 0.61 eV.", "With the Fermi level at the valence-band top, the formation energy is 6.85 eV at a charge of −3. By these runs that charge is never stable, and in a larger cell the defect may not keep it.", "At a charge of −2, where it isn't stable, the last carriers may be the band's own, which only so small a cell holds near the defect.", "The remaining notes are on the crystal's structure and ground state.", "At its size, the gap in r²SCAN+rVV10 is typically 20 to 40% too narrow, by our tests, and can be under half the real one."]}, "run_times": {"this_property": ["Our DFT code, r²SCAN single point, 2 runs (8 atoms): 5 s (75 k-points) and 12 s (200 k-points) on 4 vCPUs.", "Our DFT code, r²SCAN single point with band energies, 3 runs (8 atoms): from 8 s (5×5×5 k-mesh, bands at 4 k-points) to 23 s (75 k-points, bands at 49 k-points) on 4 vCPUs, summing to 48 s.", "Our DFT code, HSE06 single point with band energies (8 atoms, 75 k-points, bands at 2 k-points): 52 s on 16 vCPUs (AMD EPYC).", "Our DFT code, r²SCAN DFPT Γ-point phonons, permittivity and Born charges with their ground state (8 atoms, 5×5×5 k-mesh, 9×9×9 k-mesh for the density and further k-points of its own for the field's response): 73 s on 16 vCPUs (AMD EPYC).", "pydefect, finite-size charge corrections, 27 runs: 2 to 3 s each on 4 vCPUs (AMD EPYC), summing to 62 s.", "Its runs, timed or not, include those on the perfect crystal, and any on an element, but not those behind its hull of competing phases."]}}